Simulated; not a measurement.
{"formula": "Ni2SiP", "space_group": "Pmmn", "property": "plasma frequency and Fermi velocity", "method": {"name": "r²SCAN", "program": "The DFT code and BoltzTraP2 26.3.1", "known_error": "In our tests on 28 metals, its plasma frequencies missed the measured ones by 13% in the median and were mostly too high, most of all in the magnets Fe and FeSn, at 1.7 and 2.6 times the measured."}, "notes": ["BoltzTraP2 interpolated the bands from 840 irreducible k-points. The sums over the Fermi surface are at 300 K, without spin–orbit coupling. The plasma frequency is Drude's, unscreened. All electrons are taken to have one mean free path λ, which isn't calculated. Correlations that make electrons heavier are left out."], "caution": "The crystal's structure or ground state is in some doubt; see the notes after the results.", "values": {"plasma_frequency_eV": 5.81, "rms_fermi_velocity_1e5_m_per_s": 5.08, "resistivity_times_mean_free_path_1e-16_ohm_m2": 8.87, "lowest_plasma_frequency_eV": 5.23, "highest_plasma_frequency_eV": 6.63, "resistivity_times_mean_free_path_along_best_axis_1e-16_ohm_m2": 7.14, "resistivity_times_mean_free_path_along_worst_axis_1e-16_ohm_m2": 11.1}, "structure": {"origin_choice": 2, "cell": {"a": 3.465, "b": 4.799, "c": 5.951}, "sites": [["Ni", "4e", 0.25, 0.5007, 0.2373], ["Si", "2a", 0.25, 0.25, 0.5785], ["P", "2b", 0.25, 0.75, 0.9077]], "relaxed_in": "r²SCAN", "starting_structure": "a guess, made by putting other elements into another crystal's structure, and relaxing or resizing it with learned potentials"}, "ground_state": {"method": "r²SCAN", "program": "dft", "energy_above_hull_meV_per_atom": 59, "magnetic_order": "none"}, "notes_on_the_results": {"notes": ["The plasma frequency is 6.63 eV along a, 5.48 along b and 5.23 along c, with a root mean square of 5.81. On their own k-mesh, these sums have 0.62 states per eV and atom at the Fermi level.", "The resistivity times λ is 7.14 × 10⁻¹⁶ Ω m² along a, 9.29 along b and 11.1 along c, with a harmonic mean of 8.87.", "The remaining notes are on the crystal's structure and ground state.", "Another structure of this formula, one from the Materials Project in space group Pbca, lies 36 meV per atom below the crystal."]}, "run_times": {"this_property": ["r²SCAN single point with band energies (8 atoms, 450 k-points, bands at 140 k-points): 27 s on 4 vCPUs (Intel Xeon).", "r²SCAN single point with band energies, 4 runs (8 atoms, 450 k-points): from 8 s (bands at 340 k-points) to 11 s (bands at 840 k-points) on 16 vCPUs (Intel Xeon), summing to 39 s.", "BoltzTraP2, band interpolation and Boltzmann transport, 3 runs (8 atoms, 8 bands): from 13 s (140 irreducible k-points) to 14 s (840 irreducible k-points) on 4 vCPUs (Intel Xeon), summing to 41 s.", "Together these used 15 vCPU-minutes."]}}